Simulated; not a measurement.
{"formula": "Tl3Pr2TbS6", "space_group": "C2/m", "property": "band gap", "method": {"name": "HSE06, without phonons or spin–orbit coupling, but for the values that name the coupling", "program": "our DFT code", "known_error": "In our tests on six semiconductors with 4f electrons in the core, HSE06's gap was narrower than the measured one, mostly an edge of absorption, by 0.35 eV on average and by up to 0.6."}, "notes": ["HSE06's band edges were sought on its k-mesh, at points where the ground state's bands lie at or near their edges, and where its own levels pointed to a narrower gap. So a place that symmetry doesn't fix is usually taken from those bands, and is only rough.", "Real 4f levels can lie within the gap, and absorb light below it.", "Coordinates of k are in the reciprocal axes of the conventional cell.", "The remaining notes are on the crystal's structure and ground state.", "Pr and Tb are calculated as trivalent, with their 4f electrons held in the core, so those moments and levels are left out. Their PAW files are pslibrary's, regenerated with an added f projector that was set by agreement with VASP.", "The ground state's values with spin–orbit coupling are our DFT code's without it, plus the changes that VASP finds in r²SCAN, since our DFT code can't add it with our PAW files that hold 4f electrons in the core."], "structure": {"cell": {"a": 7.146, "b": 12.374, "c": 7.802, "beta": 107.76}, "sites": [["Tl", "2a", 0, 0, 0], ["Tl", "4g", 0, 0.3323, 0], ["Pr", "4h", 0, 0.1667, 0.5], ["Tb", "2d", 0, 0.5, 0.5], ["S", "4i", 0.2463, 0, 0.708], ["S", "8j", 0.2302, 0.3385, 0.7055]], "relaxed_in": "r²SCAN+rVV10", "starting_structure": "a calculated one from the Alexandria database"}, "values": {"band_gap_eV": 2.17, "gap_type": "indirect", "valence_top_at": "zone-boundary point k = (0, 0, 0.5)", "conduction_bottom_at": "zone-boundary point k = (0.5, 0.5, −0.5)", "least_direct_gap_eV": 2.68, "least_direct_gap_at": "near k = (0, 0.05, 0.5)", "band_gap_with_spin_orbit_eV": 2.16, "least_direct_gap_with_spin_orbit_eV": 2.52}, "ground_state": {"method": "r²SCAN+rVV10", "program": "our DFT code", "energy_above_hull_meV_per_atom": 4, "band_gap_eV": 1.75, "band_gap_with_spin_orbit_eV": 1.74, "magnetic_order_without_4f_moments": "none"}, "notes_on_the_results": {"notes": ["The gap with spin–orbit coupling is HSE06's, less the 0.01 eV that the coupling takes from the gap in VASP's r²SCAN on this structure. That is only an estimate. The least direct gap with it is estimated in the same way. The coupling can't be added in our DFT code, since our PAW files with 4f electrons in the core are only scalar-relativistic."]}, "run_times": {"this_property": ["Our DFT code, HSE06 single point with band energies (12 atoms, 30 k-points, bands at 8 k-points): 2.3 min on 16 vCPUs (AMD EPYC)."]}}